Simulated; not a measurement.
{"formula": "La3CoAlS7", "space_group": "P6_3", "property": "refractive index and optical absorption", "method": {"name": "r²SCAN by independent particles, moved to HSE06's gap, without excitons, local fields, phonons or spin–orbit coupling", "program": "dft", "known_error": "We have no test on magnets, and in our tests on 54 other crystals with direct gaps over 1.2 eV, it missed the refractive index measured below the gap by 3% on average."}, "notes": ["HSE06 can open a false gap in a magnetic chalcogenide, pnictide or intermetallic compound of V, Cr, Fe, Co or Ni that is really a metal, or make a real gap far too wide: in one of our tests three times the measured one.", "The onsets share the error of HSE06's gap. In our tests on 44 magnetic insulators of 3d metals, HSE06 missed the measured gap, mostly an edge of absorption, by 0.7 eV on average, and was usually too wide.", "The remaining notes are on the crystal's structure and ground state.", "r²SCAN can choose the wrong magnetic order, or give one to a crystal that really has none."], "caution": "Some of these results are doubtful; see the notes after them.", "structure": {"cell": {"a": 10.153, "c": 6.128}, "sites": [["La", "6c", 0.1438, 0.3742, 0], ["Co", "2a", 0, 0, 0.292], ["Al", "2b", "1/3", "2/3", 0.4225], ["S", "2b", "1/3", "2/3", 0.7845], ["S", "6c", 0.0892, 0.2271, 0.5614], ["S", "6c", 0.1003, 0.5791, 0.2786]], "relaxed_in": "r²SCAN", "starting_structure": "a calculated one from the Materials Project"}, "values": {"refractive_index_at_long_wavelengths": 2.36, "electronic_permittivity": 5.57, "refractive_index_at_589_nm": 2.46, "refractive_index_at_589_nm_by_polarisation": {"across c": 2.46, "along c": 2.47}, "birefringence_at_long_wavelengths": 0.003, "birefringence_at_589_nm": 0.008, "abbe_number": null, "onset_of_direct_absorption_at_1_per_μm_eV": 2.63, "onset_above_band_gap_eV": 0.04, "onset_of_direct_absorption_at_10_per_μm_eV": 4.09, "direct_absorption_at_589_nm_per_μm": 0, "efficiency_of_an_ideal_solar_cell_0.5_μm_thick_by_direct_absorption_percent": 7.5}, "ground_state": {"method": "r²SCAN", "program": "dft", "energy_above_hull_meV_per_atom": 7, "magnetic_order": "antiferromagnetic"}, "notes_on_the_results": {"notes": ["Every transition is moved up by 1.75 eV, which makes the least direct gap 2.61 eV, as in HSE06. That is also its band gap, to within 0.02 eV.", "The transition across r²SCAN's least direct gap is forbidden or nearly so: its Kane energy 2|p|²/m is under 0.01 eV. The first transition at that point whose mean Kane energy is 1 eV or more lies 2.85 eV higher.", "Some polarisation reaches 1 per μm at 2.62 eV, and at 3.11 eV all of them do, a spread of 0.49 eV. By axis, it is first reached at 2.62 eV across c and 3.11 eV along c.", "Up to 10 eV, the mean ε₂, smoothed, has peaks of 0.53 at 3.1 eV and 9.0 at 8.4 eV.", "The mean index rises by 0.1047 from 656 to 486 nm, for an Abbe number of 14.0, which doesn't count, since the crystal absorbs at or near those wavelengths.", "Sunlight (AM1.5G) offers 5.1 mA/cm² above the band gap of 2.59 eV, of which a film 500 nm thick on a mirror, with no reflection at its front, absorbs 3.6. With only the radiative loss of a perfect absorber with that gap, a film's efficiency would be 7.5%. That is as uncertain as the absorption near the edge.", "The shift exceeds the gap that it corrects, so the strength of the absorption near the edge is uncertain. Where that absorption is strong, the index is uncertain too, even at long wavelengths. In a magnet one shift for all transitions is crude, and those within an ion's own shell, which colour many such crystals, are missing. Its magnetic order, with its orbitals, has less symmetry than the given structure, and so adds to any difference between polarisations. Domains, or warmth, would average that part out. r²SCAN misplaces the f levels of La, so the transitions from or to them are unreliable.", "The remaining notes are on the crystal's structure and ground state.", "In its magnetic order, a distortion shifts atoms by up to 0.04 Å, which is averaged out in the structure that is given.", "Without a U, the gap in r²SCAN of a compound with moments on an open d shell can be several times too narrow."]}, "run_times": {"this_property": ["HSE06 single point with band energies, with its SCF unconverged, 2 runs (48 atoms, 9 k-points, bands at 1 k-point, spin-polarised): 97 s to 2.6 min each on 32 vCPUs (AMD EPYC).", "PBEsol+U single point, 2 runs (48 atoms, 3 k-points, spin-polarised): 34 to 60 s each on 4 vCPUs (AMD EPYC).", "PBEsol+U search for the lowest filling of the orbitals (48 atoms, 3 k-points, spin-polarised, light settings): 7.1 min on 4 vCPUs (AMD EPYC).", "HSE06 single point with band energies (48 atoms, 9 k-points, bands at 1 k-point, spin-polarised): 30 min on 32 vCPUs (Intel Xeon).", "r²SCAN single point with independent-particle optics, 2 runs (48 atoms, 48 k-points, spin-polarised): 2.2 min (1 k-point for the optics, 233 empty bands) and 2.4 h (366 empty bands) on 16 vCPUs (AMD EPYC).", "Together these used 58 vCPU-hours."]}}